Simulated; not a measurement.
{"formula": "C9H9NO2", "space_group": "P-1", "property": "band gap", "method": {"name": "HSE06, without phonons or spin–orbit coupling, but for the values that name the coupling", "program": "dft", "known_error": ""}, "notes": ["HSE06's band edges were sought on its k-mesh, at points where the ground state's bands lie at or near their edges, and where its own levels pointed to a narrower gap. So a place that symmetry doesn't fix is usually taken from those bands, and is only rough.", "Coordinates of k are in the reciprocal axes of the conventional cell."], "structure": {"cell": {"a": 7.114, "b": 7.891, "c": 8.151, "alpha": 61.98, "beta": 81.83, "gamma": 65.18}, "sites": [["C", "2i", 0.0221, 0.3952, 0.273], ["C", "2i", 0.066, 0.792, 0.3582], ["C", "2i", 0.1142, 0.0991, 0.5787], ["C", "2i", 0.1569, 0.196, 0.3927], ["C", "2i", 0.1591, 0.4964, 0.6642], ["C", "2i", 0.2018, 0.5913, 0.4782], ["C", "2i", 0.236, 0.797, 0.9088], ["C", "2i", 0.2615, 0.8826, 0.7033], ["C", "2i", 0.2994, 0.284, 0.8035], ["H", "2i", 0.0564, 0.4689, 0.1293], ["H", "2i", 0.1028, 0.8644, 0.215], ["H", "2i", 0.0813, 0.7967, 0.9401], ["H", "2i", 0.252, 0.8983, 0.9577], ["H", "2i", 0.2984, 0.1153, 0.3436], ["H", "2i", 0.3399, 0.512, 0.4236], ["H", "2i", 0.3533, 0.6382, 0.9823], ["H", "2i", 0.4337, 0.9709, 0.1549], ["H", "2i", 0.4996, 0.2159, 0.6103], ["O", "2i", 0.2586, 0.2159, 0.9703], ["O", "2i", 0.4015, 0.7793, 0.6392], ["N", "2i", 0.4679, 0.1715, 0.7459]], "relaxed_in": "r²SCAN+rVV10", "starting_structure": "a measured one from the Crystallography Open Database"}, "values": {"band_gap_eV": 3.97, "gap_type": "indirect, but nearly direct", "valence_top_at": "near k = (0.33, 0, 0.17)", "conduction_bottom_at": "zone-boundary point k = (0, 0, 0.5)", "least_direct_gap_eV": 3.99, "least_direct_gap_at": "zone-boundary point k = (0, 0, 0.5)", "band_gap_with_spin_orbit_eV": 3.97}, "ground_state": {"method": "r²SCAN+rVV10", "program": "dft", "energy_above_hull_meV_per_atom": 154, "band_gap_eV": 3.12, "magnetic_order": "none"}, "notes_on_the_results": {"notes": ["Spin–orbit coupling doesn't change the gap in r²SCAN on this structure, and so is taken not to change HSE06's.", "The remaining notes are on the crystal's structure and ground state.", "Its volume ends 5% smaller than in the measured structure from which it began. The calculation leaves out thermal and zero-point expansion."]}, "run_times": {"this_property": ["HSE06 single point with band energies (42 atoms, 18 k-points, bands at 11 k-points): 14 s on 16 vCPUs (AMD EPYC).", "r²SCAN single point, 2 runs (42 atoms): 6 s (36 k-points) and 10 s (120 k-points) on 16 vCPUs (AMD EPYC).", "r²SCAN single point with band energies, 3 runs (42 atoms, 36 k-points): from 9 s (bands at 15 k-points) to 11 s (bands at 84 k-points) on 16 vCPUs, summing to 31 s.", "r²SCAN+SOC single point with band energies (42 atoms, 36 k-points, with a search for the band edges over many further k-points): 18 s on 16 vCPUs (AMD EPYC).", "Together these used 21 vCPU-minutes.", "Of these, the runs added for a study of the band edges with spin–orbit coupling (methods run: r²SCAN, r²SCAN+SOC) used 17 vCPU-minutes.", "A calculation may also rest on runs that weren't added for it."]}}